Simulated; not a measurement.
{"formula": "Mg3Ga12Al", "space_group": "P4/mmm", "property": "electric field gradients and quadrupole couplings", "method": {"name": "r²SCAN", "program": "dft", "known_error": "In our tests on 74 crystals, 83 quadrupole couplings of various elements lay typically 10% from the measured ones, and within 25% four times in five, though small ones can be far off."}, "notes": ["The gradients are for atoms at rest. Vzz is the tensor's principal value of largest size. A coupling is the size of eQVzz/h, for the isotope's tabulated quadrupole moment Q (Stone, IAEA, INDC(NDS)-0833, 2021). A site's number counts its element's sites in the structure's order."], "caution": "Some of these results are doubtful; see the notes after them.", "values": {"sites": {"Mg1": {"Vzz_1e21_V_per_m2": -0.07, "asymmetry": 0.0, "isotope": "25Mg", "quadrupole_coupling_size_MHz": 0.325, "highest_NQR_line_MHz": 0.097}, "Mg2": {"Vzz_1e21_V_per_m2": -0.04, "asymmetry": 0.0, "isotope": "25Mg", "quadrupole_coupling_size_MHz": 0.202, "highest_NQR_line_MHz": 0.061}, "Ga1": {"Vzz_1e21_V_per_m2": 2.59, "asymmetry": 0.0, "isotope": "69Ga", "quadrupole_coupling_size_MHz": 10.7, "highest_NQR_line_MHz": 5.35}, "Ga2": {"Vzz_1e21_V_per_m2": 0.48, "asymmetry": 0.0, "isotope": "69Ga", "quadrupole_coupling_size_MHz": 2.0, "highest_NQR_line_MHz": 1.0}, "Ga3": {"Vzz_1e21_V_per_m2": 2.3, "asymmetry": 0.0, "isotope": "69Ga", "quadrupole_coupling_size_MHz": 9.52, "highest_NQR_line_MHz": 4.76}, "Ga4": {"Vzz_1e21_V_per_m2": 2.52, "asymmetry": 0.05, "isotope": "69Ga", "quadrupole_coupling_size_MHz": 10.4, "highest_NQR_line_MHz": 5.22}, "Ga5": {"Vzz_1e21_V_per_m2": 2.27, "asymmetry": 0.06, "isotope": "69Ga", "quadrupole_coupling_size_MHz": 9.39, "highest_NQR_line_MHz": 4.7}, "Al": {"Vzz_1e21_V_per_m2": -0.01}}}, "structure": {"cell": {"a": 4.151, "c": 16.377}, "sites": [["Mg", "1a", 0, 0, 0], ["Mg", "2g", 0, 0, 0.251], ["Ga", "1c", 0.5, 0.5, 0], ["Ga", "1d", 0.5, 0.5, 0.5], ["Ga", "2h", 0.5, 0.5, 0.2509], ["Ga", "4i", 0, 0.5, 0.1257], ["Ga", "4i", 0, 0.5, 0.3781], ["Al", "1b", 0, 0, 0.5]], "relaxed_in": "r²SCAN", "starting_structure": "a calculated one from the Alexandria database"}, "ground_state": {"method": "r²SCAN", "program": "dft", "energy_above_hull_meV_per_atom": 92, "magnetic_order": "none"}, "notes_on_the_results": {"notes": ["At Al, a coarser mesh of k-points changes the gradient by 383%.", "By Löwdin's projections, Al's p orbital along the axis of Vzz holds 0.58 electrons, and the two across it 0.58 each on average. These counts move charge from anions to cations, so they compare only between sites with like neighbours, and to about 0.03 electron. In our tests an imbalance of under 0.2 electron followed the gradient poorly.", "At Mg1, Mg2, Ga1, Ga2, Ga3, Ga4 and Ga5, a coarser mesh of k-points may change the gradient by up to a quarter, or by 0.04 × 10²¹ V/m² where it is small.", "At Al the asymmetry comes out as 0.00, with Vzz along c, and 27Al's coupling and highest NQR line as 0.031 and 0.009 MHz. Only Vzz is given as a value, and it shows only that the gradient is near zero, since in a metal so small a one may be mostly the k-mesh's noise."]}, "run_times": {"this_property": ["r²SCAN single point with electric field gradients (16 atoms, 676 k-points): 16 s on 16 vCPUs (AMD EPYC).", "r²SCAN single point with electric field gradients (16 atoms, 288 k-points): 22 s on 4 vCPUs (AMD EPYC).", "r²SCAN single point (16 atoms, 768 k-points): 21 s on 16 vCPUs (AMD EPYC).", "Together these used 11 vCPU-minutes."]}}